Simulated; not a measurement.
{"formula": "Ba4CoI2O12", "space_group": "R-3m", "property": "effective masses", "method": {"name": "r²SCAN without spin–orbit coupling or phonons, as the bare bands' conductivity masses, averaged over each edge's carriers at 300 K", "program": "The DFT code and BoltzTraP2 26.3.1", "known_error": "We have no test on magnets or on bands as narrow as its holes', whose masses depend strongly on the functional, and whose real carriers often hop as small polarons."}, "notes": ["A carrier's mass is the harmonic mean over directions.", "The distance to the next band is the least at one k-point, among the states within 0.1 eV of the edge.", "The masses are averaged over magnetic domains.", "The moments are held in their order, which a real crystal may have lost at 300 K. Another order, even of nearly the same energy, can halve or double a heavy mass.", "Values are capped at 50 mₑ. A heavier mass is only rough, and the interpolation's noise can make it far too light.", "The remaining notes are on the crystal's structure and ground state.", "r²SCAN can choose the wrong magnetic order, or give one to a crystal that really has none."], "caution": "Some of these results are doubtful; see the notes after them.", "values": {"electron_mass_mₑ": 0.51, "electron_masses_by_direction_mₑ": {"in the ab plane": 0.41, "along c": 1.1}, "electron_density_of_states_mass_mₑ": 0.53, "effective_density_of_conduction_states_at_300_K_per_cm3": 9.7e+18, "distance_to_the_next_conduction_band_of_its_spin_eV": 0.28, "hole_mass_mₑ": 11, "hole_masses_by_direction_mₑ": {"in the ab plane": 7.1, "along c": "over 50"}, "hole_density_of_states_mass_mₑ": 9.6, "effective_density_of_valence_states_at_300_K_per_cm3": 7.4e+20, "distance_to_the_next_valence_band_of_its_spin_eV": 0.01}, "structure": {"cell": {"a": 5.737, "c": 28.272}, "sites": [["Ba", "6c", 0, 0, 0.1336], ["Ba", "6c", 0, 0, 0.2906], ["Co", "3a", 0, 0, 0], ["I", "6c", 0, 0, 0.417], ["O", "18h", 0.1572, 0.8428, 0.6236], ["O", "18h", 0.1578, 0.8422, 0.4521]], "relaxed_in": "r²SCAN", "starting_structure": "a calculated one from the Open Quantum Materials Database"}, "ground_state": {"method": "r²SCAN", "program": "dft", "energy_above_hull_meV_per_atom": 48, "magnetic_order": "antiferromagnetic"}, "notes_on_the_results": {"notes": ["Holes: 7.06 mₑ in the ab plane and 7500 along c, with a harmonic mean of 10.6. Their density-of-states mass, with all bands and valleys, is 9.58 mₑ. At the edge's own wavevector, the next band of its spin lies 0.13 eV lower. Among the states within 0.1 eV of the edge, that vertical distance falls to about 0.01 eV.", "The gap of these bands, 1.35 eV, is well under HSE06's, 3.01, but HSE06 can overstate the gaps of such compounds, so either may be the nearer.", "The magnetic cell is twice as large as the crystal's primitive cell. That folds the bands, so the next band can be the same one, brought from another wavevector.", "The remaining notes are on the crystal's structure and ground state.", "Without a U, the gap in r²SCAN of a compound with moments on an open d shell can be several times too narrow."]}, "run_times": {"this_property": ["r²SCAN single point with band energies, 7 runs (38 atoms, 100 k-points, spin-polarised): from 73 s (bands at 5 k-points) to 6.1 min (bands at 320 k-points) on 16 vCPUs (Intel Xeon), summing to 20 min.", "BoltzTraP2, band interpolation and Boltzmann transport (38 atoms, 8 bands, 415 irreducible k-points): 17 s on 4 vCPUs (AMD EPYC).", "Together these used 5.3 vCPU-hours."]}}